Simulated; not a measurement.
{"fragment": "CHCCHCHCC", "formula": "C6H3", "face": "Mo(110)", "about": "Part of a network of reactions for the thermal atomic layer deposition of Mo on itself. The slab was cut from the crystal at rev-vdW-DF2's lattice (a = 3.149 Å), and is 6.7 Å thick, with its lowest 50% of atoms held. In rev-vdW-DF2's tests of this slab with Cl, CO and an adatom, a finer k-mesh than the energies' moved an energy of adsorption by up to 0.03 eV (1.5%), a wider cell (where the site was the same) by 0.02 eV (0.8%), and more held layers by 0.02 eV (0.9%), where the percentages are of those energies' mean size. ", "method": "Plane-wave PAW DFT. rev-vdW-DF2 made the structures and vibrations, from starts that learned potentials proposed, and r²SCAN+rVV10, optB88-vdW and RPBE are single points on those structures. optB88-vdW is close kin to rev-vdW-DF2, so their agreement shows little, and RPBE has no dispersion, so it binds large fragments too weakly. A star marks what is adsorbed. Each fragment is alone in its cell on a clean face, where a film that grows is crowded and rough. Energies are electronic, with no zero-point energy unless they say so. The slab is Mo64, with its lowest 32 atoms held, in a cell of 1.12 nm² by 22.5 Å, with a dipole correction. Its k-mesh is 2×2 shifted for structures and 3×3 for energies, which are extrapolated from a Gaussian smearing of 0.2 eV. Each energy had a search for lower electronic states. rev-vdW-DF2's also tested for a magnet, and the other methods have spin only where it found one. Free molecules and solids were relaxed in rev-vdW-DF2 too, in cells and meshes of their own, and each method has one cutoff for them and the slab. Atoms count as bonded within 1.22 times the sum of their covalent radii plus 0.1 Å, and hollows of different stacking aren't told apart. Wavenumbers are with the slab held still, so by the reduced mass the stretch of a bond to one of its atoms is too low, by up to about half where that atom is much the lighter.", "search": "The learned potential PET-MAD relaxed 112 starts, which were made by docking it at random sites. It then tried 96 changes to the lowest. Another learned potential relaxed 144 more starts. DFT relaxed 3 of the proposed structures.", "known_errors": ["Against 9 binding energies of H, O and small molecules on Ru, Rh and Ir, derived from measurements, the mean absolute error was 0.33 eV (29% of the mean size) in rev-vdW-DF2, 0.49 (43%) in r²SCAN+rVV10, 0.33 (29%) in optB88-vdW and 0.29 (25%) in RPBE. In rev-vdW-DF2, all of them were too strong. RPBE's error is mostly that of NH₃ and two alkanes, which it binds too weakly or not at all. In rev-vdW-DF2, 7 differences between them of over 0.2 eV (0.61 on average) were 25% off, and 100% had the right sign. So rev-vdW-DF2 missed our pass mark (0.2 eV and 25%, with differences under 50% off and 85% right in sign). Trends between faces are barely tested. No measured case had a halogen, a precursor or a large ligand, or was on Mo or a compound.", "A random 75 early fragments were searched again, about three times as hard and from another seed. In rev-vdW-DF2 that found a state over 0.1 eV lower (3% of a mean formation energy) in 6 of them, by at most 0.8 eV. The larger ones among them had had about 50 to 65 starts on PET-MAD, where later ones have 112."], "first_starts_that_became_something_else_on_PET-MAD": {"cyclo[C(CH)CCCHCH]*": 1, "cyclo[C(C)CHCCHCH]*": 1}, "formation_energy_eV": {"reaction": "6 CH4(g) → CHCCHCHCC* + 10.5 H2(g)", "rev-vdW-DF2": 4.18, "r²SCAN+rVV10": 4.81, "optB88-vdW": 4.29, "RPBE": 6.06, "range": "1.88 eV, 39% of their mean size (0.63 eV without RPBE)", "signs": "agree"}, "in_rev-vdW-DF2": {"bonded": "C to 3 Mo (×4)", "bonds_to_the_slab_Å": {"C1–Mo(s)": [2.04, 2.17, 2.17], "C2–Mo(s)": [2.22, 2.35, 2.36], "C7–Mo(s)": [2.19, 2.35, 2.36], "C8–Mo(s)": [2.2, 2.29, 2.29]}, "own_bonds_Å": {"C1–C2": 1.42, "C2–C3": 1.46, "C3–H4": 1.09, "C3–C5": 1.37, "C5–H6": 1.1, "C5–C7": 1.46, "C7–C8": 1.44, "C8–H9": 1.1}, "bader_charge_e": -2.37, "bader_charges_e": {"C1": -0.83, "C2": -0.49, "C3": 0.0, "H4": 0.04, "C5": -0.01, "H6": 0.03, "C7": -0.52, "C8": -0.65, "H9": 0.05}, "work_function_eV": {"clean": 4.84, "with_it": 4.49}, "d_band_centre_of_the_bonded_atoms_when_clean_eV": -0.21, "largest_move_of_a_slab_atom_Å": 0.16, "wavenumbers_cm-1": "127 235 288 316 324 357 369 398 446 522 533 588 708 740 772 877 915 968 1075 1153 1186 1253 1353 1483 2922 3023 3048", "poses_and_their_eV_above_it_on_the_structures_mesh": [["C to 3 Mo (×4)", 0.0], ["C to 3 Mo (×4); C to 1 Mo (×2)", 0.1], ["C to 3 Mo (×4); C to 1 Mo (×2)", 0.14]], "structure_Å": "C1 0.00 0.00 1.36; C2 -1.14 0.81 1.62; C3 -1.74 1.24 2.88; H4 -1.29 0.92 3.82; C5 -2.86 2.03 2.88; H6 -3.30 2.34 3.84; C7 -3.51 2.48 1.65; C8 -4.69 3.31 1.61; H9 -5.12 3.61 2.58; Mo(s) -1.47 -0.91 0.04; Mo(s) 1.34 -0.95 0.15; Mo(s) 0.37 1.68 0.04; Mo(s) -2.36 1.66 -0.02; Mo(s) -5.05 1.64 0.08; Mo(s) -3.23 4.21 0.08; Mo(s) -5.98 4.22 0.08"}, "run_times": ["a search for a fragment's poses with the learned potential PET-MAD (73 atoms): 548 s on 16 vCPUs (Intel Xeon).", "relaxations with a learned potential, and not DFT (73 atoms): 23 s on one shared H100.", "rev-vdW-DF2 relaxation of a slab, 4 runs (64 to 73 atoms): 29 to 259 s each on 16 vCPUs (AMD EPYC, Intel Xeon).", "rev-vdW-DF2 single point on a slab, with a search for lower electronic states, 4 runs (64 to 73 atoms): 19 to 595 s each on 16 vCPUs (AMD EPYC, Intel Xeon).", "r²SCAN+rVV10 single point on a slab, with a search for lower electronic states, 2 runs (64 to 73 atoms): 123 to 222 s each on 16 vCPUs (AMD EPYC).", "optB88-vdW single point on a slab, with a search for lower electronic states, 2 runs (64 to 73 atoms): 37 to 114 s each on 16 vCPUs (AMD EPYC, Intel Xeon).", "RPBE single point on a slab, with a search for lower electronic states, 2 runs (64 to 73 atoms): 32 to 168 s each on 16 vCPUs (AMD EPYC, Intel Xeon).", "rev-vdW-DF2 force constants of an adsorbate by finite differences in the DFT code, 2 runs (73 atoms): 308 to 367 s each on 16 vCPUs (AMD EPYC)."]}